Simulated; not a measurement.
{"formula": "Cd3BeS4", "space_group": "P-43m", "property": "point defect", "of": {"defect": "Li on Be's site"}, "method": {"name": "HSE06 supercell at one k-point, with the atoms held where r²SCAN left them after a search in PBEsol, and corrected for its size", "program": "VASP 6.6.1, with our DFT code for the band gap and the permittivities, and pydefect 0.10.1 for the correction"}, "notes": ["Charges from +1 to −1 were calculated, in a supercell of 48 atoms whose images lie 9.7 Å apart. There, at one mean-value k-point, away from Γ, VASP relaxed nine defect structures with PBEsol, and then, with r²SCAN, the best at each charge that the defect held. A relaxation stops, often at its first step in the second functional, once it is predicted to gain under 4 meV more in the first or 8 meV in the second, and that gain is counted. One that runs out of steps may have up to 50 meV left. The size correction (after Kumagai and Oba) uses a static permittivity of 9.0.", "This Li has no valence electron left to give once the defect's charge is −1, so at +1 the further holes are on the host's atoms. Only the nearest neighbours are listed, so longer bonds may be left out.", "The remaining notes are on the crystal's structure and ground state.", "The gap in r²SCAN is typically 20 to 30% too narrow, by our tests."], "caution": "Some of these results are doubtful; see the notes after them.", "values": {"host_band_gap_eV": 2.76, "stable_charges": [1, -1], "transition_levels": [{"charges": "+1/-1", "above_valence_band_eV": 0.37, "below_conduction_band_eV": 2.38}]}, "structure": {"cell": {"a": 5.616}, "sites": [["Cd", "3c", 0, 0.5, 0.5], ["Be", "1a", 0, 0, 0], ["S", "4e", 0.2216, 0.2216, 0.2216]], "relaxed_in": "r²SCAN", "starting_structure": "a calculated one from the Alexandria database"}, "ground_state": {"method": "r²SCAN", "program": "our DFT code", "energy_above_hull_meV_per_atom": 51, "magnetic_order": "none"}, "notes_on_the_results": {"notes": ["VASP then ran HSE06 on three of the defect's structures and on the perfect cell, with the atoms held. Those are the states that were stable in r²SCAN or might become so, and the hybrid hasn't tested any other charge. The valence-band top is the perfect cell's highest level, moved by r²SCAN's step from its k-point to the true top, and the gap of 2.8 eV is HSE06's by our DFT code.", "As the Fermi level rises through the gap, the defect's charge goes from +1 to −1. (+1/−1) lies 0.37 eV above the valence-band top and 2.38 eV below the conduction-band bottom. It takes more than one electron at once (negative U), and there the charge 0 lies 0.35 eV higher.", "Counting from the valence-band top, the study from r²SCAN's energies, in the same gap, has (+1/−1) at 0.28 eV.", "At a charge of −1, it has 4 S at 2.39 to 2.42 Å, where Be had 4 S at 2.16 Å. At a charge of +1, it has 4 S at 2.29 to 2.40 Å, where Be had 4 S at 2.16 Å, and lies 0.6 Å off the site, and 2 S atoms have moved 0.7 to 0.8 Å off their sites, and two S have formed a bond of 2.11 Å.", "HSE06 often makes so wide a gap too narrow, by a few tenths of an eV or, in the widest, by over 2 eV, so levels may lie further from one edge or both than is given, and one just inside the true gap may be missed."], "on_the_method": {"known_error": "Only two deep acceptors' levels were checked, which were 0.06 and 0.13 eV deeper than measured."}}, "run_times": {"this_property": ["Our DFT code, r²SCAN single point (8 atoms, 54 k-points): 6 s on 4 vCPUs (AMD EPYC).", "Our DFT code, HSE06 single point with band energies (8 atoms, 54 k-points, bands at 2 k-points): 23 s on 16 vCPUs (AMD EPYC).", "Our DFT code, r²SCAN single point with band energies (8 atoms, 5×5×5 k-mesh, bands at 4 k-points): 6 s on 4 vCPUs (AMD EPYC).", "Our DFT code, r²SCAN DFPT Γ-point phonons, permittivity and Born charges with their ground state (8 atoms, 5×5×5 k-mesh, further k-points of its own for the field's response): 24 s on 16 vCPUs (AMD EPYC).", "pydefect, finite-size charge corrections, 16 runs: 1 to 3 s each on 4 vCPUs (AMD EPYC), summing to 32 s.", "Its runs, timed or not, include those on the perfect crystal, and the semilocal search for the defect's structures."]}}